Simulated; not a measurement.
{"formula": "Ag3GeSe2S2", "space_group": "C2", "property": "orbital make-up of the electronic states", "method": {"name": "r²SCAN, with Löwdin's projections of the states", "program": "our DFT code", "known_error": "In our tests on 61 crystals, our DFT code and VASP agreed within 0.05 eV on a centre and 1 point on a share nine times in ten, but another choice of orbitals often changes a share by 10 to 60% of itself, and typically moves a centre by 0.1 eV, or by 0.3 for an early metal's d and 0.7 for a metal's p."}, "notes": ["Our DFT code projects the states on free atoms' orbitals, made orthogonal by Löwdin's method, and our own script averages over energy, so counts and shares are approximate.", "A shell's centre is the mean energy of the middle 80% of its filled states, over all its element's atoms, and its marks are the means around their 10% and 90% points. Its count includes its share of the bonds, so a formally empty shell has one too.", "Energies are from the Fermi level, and states are counted down to −12 eV, or −17 for Ge 4s, Ge 4p, Se 4p and S 3p. A shell may have gaps between its marks, so its centre is a mean and needn't be a level. Weight in a distant band can pull a mark far out, and the centre too.", "Densities of states are of both spins, and are converged to about 5%, except beside narrow peaks and in dips. Those at the Fermi level are averaged over about 0.1 eV, so beside a steep edge they take in its tail.", "The rest of the states lies in shells that aren't named, such as most elements' outer s, or in no orbital, as between the atoms. Most metals' empty p shells aren't projected on, so their neighbours' counts and shares take in part of that weight.", "These states are calculated without spin–orbit coupling, which would split Se 4p."], "structure": {"cell": {"a": 12.798, "b": 5.774, "c": 5.809, "beta": 116.85}, "sites": [["Ag", "2a", 0, 0, 0], ["Ag", "4c", 0.2494, 0.0049, 0.7186], ["Ge", "2b", 0, 0.5158, 0.5], ["Se", "4c", 0.1225, 0.2771, 0.8528], ["S", "4c", 0.1118, 0.7356, 0.3826]], "relaxed_in": "r²SCAN", "starting_structure": "a calculated one from the Open Quantum Materials Database"}, "values": {"filled_shells": {"Ag 4d": {"electrons_per_atom": 9.8, "centre_eV": -3.45, "lower_mark_eV": -4.6, "upper_mark_eV": -1.6}, "Ge 4s": {"electrons_per_atom": 1.3, "centre_eV": -10.05, "lower_mark_eV": -14.3, "upper_mark_eV": -6.2}, "Ge 4p": {"electrons_per_atom": 2.2, "centre_eV": null, "lower_mark_eV": null, "upper_mark_eV": -1.9}, "Se 4p": {"electrons_per_atom": 4.6, "centre_eV": -2.7, "lower_mark_eV": -5.2, "upper_mark_eV": -0.4}, "S 3p": {"electrons_per_atom": 4.7, "centre_eV": -3.16, "lower_mark_eV": -5.7, "upper_mark_eV": -0.6}}, "states_at_the_fermi_level_per_eV_per_atom": 0.91, "mean_states_per_eV_per_atom_in_ranges_from_the_fermi_level": {"−1.5 to 0 eV": 0.74, "−0.3 to 0 eV": 0.76, "0 to 0.3 eV": 0.42, "0 to 1.5 eV": 0.085}, "shares_at_the_fermi_level_percent": {"Se 4p": 42, "S 3p": 29, "Ag 4d": 26, "Ge 4p": 1, "the rest": 3}, "states_at_the_fermi_level_per_eV_per_atom_of_its_element": {"Ag 4d": 0.62, "Ge 4s": 0.009, "Ge 4p": 0.045, "Se 4p": 1.53, "S 3p": 1.05}}, "ground_state": {"method": "r²SCAN", "program": "our DFT code", "energy_above_hull_meV_per_atom": 41, "magnetic_order": "none"}, "notes_on_the_results": {"notes": ["Part of Ge 4p lies far down, among the s bands, which pull its lower mark down to −13.1 eV, and can pull its centre too, which comes out at −6.16 eV, so neither is given as a value.", "Within 1.5 eV of the Fermi level the density of states, per eV and atom and averaged over about 0.1 eV, is highest (1.04) at −0.85 eV. It stays above half of that from −2.33 to +0.13 eV, which reaches beyond those 1.5 eV. Unaveraged, it is under 0.002, as in a gap or a very light band, from about +0.28 to +1.38 eV."]}, "run_times": {"this_property": ["Our DFT code, r²SCAN single point with density of states (8 atoms, 7×7×7 k-mesh, 13×13×13 k-mesh for the density of states): 77 s on 16 vCPUs (AMD EPYC)."]}}